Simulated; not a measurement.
{"material": "AlN with Ca on 8.33% of the cation sites and O on 8.33% of the anion sites, stress-free", "series": ["AlN with 4 X on cation sites and 4 O on anion sites, in a cell of 48 formula units, stress-free: the element X changes", "AlN with n Ca on cation sites and n O on anion sites, in a cell of 48 formula units, stress-free: the number n changes", "Wurtzites with 4 Ca on cation sites and 4 O on anion sites, in a cell of 48 formula units, stress-free: the host changes"], "method": "Plane-wave PAW DFT in our DFT code, with static nuclei, in a neutral periodic cell of 48 formula units, Al44Ca4N44O4. Structures were searched with the learned potential PET-MAD, which also proposed the steps, and relaxed on r²SCAN+rVV10's forces at the k-point (¼, ¼, ¼). Values in r²SCAN, PBEsol and LDA are each relaxed again in that functional, on its own lattice, and HSE06's are single points on the r²SCAN+rVV10 structures. Energies, gaps and charges are taken on four k-points that include Γ, after a search for lower electronic states, which also tries spin in the main method, and in the others if the gap is narrow. A gap is between the last filled and the first empty level there, a defect's included. The smooth cutoff is centred at 570 eV, or 510 eV in HSE06. The cell's size and c/a are free, and it keeps its hexagonal shape. The cations are in one fixed quasi-random arrangement. Coordinations are Hoppe's effective ones, with their weighted bond lengths. The dopants' and vacancies' sites aren't searched again in the reversed state, so it can differ in energy.", "known_errors": ["The checks against measurements give mean differences, for r²SCAN+rVV10 unless another method is named. Our marks were set beforehand. A value's is in brackets, and changes between compositions or stresses have to be within 50% of their size, with 80% going the right way.", "The polarisation, against the remanent one of AlScN, AlBN, AlYN, AlGdN, GaScN and ZnMgO films: 7% off on 15 values (mark 10%); the changes are 37% off; 6 of 6 go the right way. This met our marks.", "The steepest slope of a uniform reversal's energy against its polarisation, in stress-free cells, against alloy films' coercive fields: 4.0 times as large on 9 values (mark 50%). This missed our marks. In clamped AlScN it's 6 times. Films switch by nuclei and moving walls.", "That slope's relative changes, against those of coercive fields: the changes are 39% off; 12 of 14 go the right way. This met our marks.", "Barriers have no measured values. Other dopants weren't checked, nor the effects of vacancies.", "VASP's r²SCAN+rVV10 differs by 1% on 6 barriers (of 228 meV per formula unit on average).", "In undoped crystals, on 24 barriers (of 409 meV per formula unit on average), the differences from the RPA are 3% for r²SCAN+rVV10, 4% for r²SCAN, 8% for PBEsol, 4% for LDA and 2% for HSE06.", "The free path is searched twice, the second time harder, and the lower sound one is kept. ", "Our DFT code warns that the Berry phases' mesh is coarse, but 2×2×4 k-points changed 7 polarisations by 0.2% at most.", "Another quasi-random arrangement of the dopants changed 12 uniform barriers by 4% on average, and 19 meV per formula unit at most."], "starting_state": {"r²SCAN+rVV10": {"a_A": 3.157, "c_A": 5.0, "c_over_a": 1.584, "mean_u": 0.3853, "least_and_most_buckling_of_a_column_A": [0.36, 0.63], "volume_per_cation_site_A3": 21.58, "by_element": {"Al": {"coordination": 4.0, "bond_A": 1.89, "bader_charge_e": 2.5}, "Ca": {"coordination": 4.1, "bond_A": 2.226, "bader_charge_e": 1.45}, "N": {"coordination": 3.8, "bond_A": 1.896, "bader_charge_e": -2.47}, "O": {"coordination": 3.2, "bond_A": 1.883, "bader_charge_e": -1.73}}}, "gap_eV": {"r²SCAN+rVV10": 3.83, "HSE06": 4.63}}, "uniform_reversal": {"by the layered hexagonal structure": {"motion": "Each buckled layer flattens, and buckles the other way.", "no_band_to_a_reversed_state": "In r²SCAN+rVV10 the reversed state had 1 of its 24 columns turn back. It ended with a mean buckling of 0.55 Å the reversed way, 0 columns flat, and its atoms 0.14 Å rms sideways from their sites."}}, "run_times": ["one route's r²SCAN+rVV10 relaxations and elastic bands in our DFT code, with starts and steps from PET-MAD (96 atoms): 191 s on 8 vCPUs (AMD EPYC).", "r²SCAN+rVV10 single points in our DFT code, with a search for lower electronic states and Bader charges (96 atoms): 242 s on 8 vCPUs (Intel Xeon).", "the phases, bands and saddle relaxed again in r²SCAN, in our DFT code, with steps from PET-MAD (96 atoms): 75 s on 8 vCPUs (AMD EPYC).", "r²SCAN single points in our DFT code, with a search for lower electronic states (96 atoms): 111 s on 8 vCPUs (Intel Xeon).", "the phases, bands and saddle relaxed again in PBEsol, in our DFT code, with steps from PET-MAD (96 atoms): 116 s on 8 vCPUs (Intel Xeon).", "PBEsol single points in our DFT code, with a search for lower electronic states (96 atoms): 56 s on 8 vCPUs (Intel Xeon).", "the phases, bands and saddle relaxed again in LDA, in our DFT code, with steps from PET-MAD (96 atoms): 243 s on 8 vCPUs (Intel Xeon).", "LDA single points in our DFT code, with a search for lower electronic states (96 atoms): 43 s on 8 vCPUs (Intel Xeon).", "HSE06 single points in our DFT code, with a search for lower electronic states (96 atoms): 822 s on 16 vCPUs (AMD EPYC 9755)."]}